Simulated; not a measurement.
{"formula": "Sr2OsO6", "space_group": "P2_1/c", "property": "spin–orbit splittings at the band edges", "method": {"name": "r²SCAN with spin–orbit coupling", "program": "dft", "known_error": "In our tests on 11 semiconductors with no atom heavier than tellurium, r²SCAN's split-off energies were typically 5% under the measured ones (in Carrier and Wei, arXiv:cond-mat/0403409), while its gaps are usually too narrow, and its spin splittings have had only one test against measurement (Sakano et al., arXiv:1205.3005)."}, "notes": ["The bands, and so the gap, were made self-consistent with spin–orbit coupling, with no atom moved.", "The crystal has an inversion, which with time reversal keeps every level twofold, so no band's spins are split.", "Coordinates of k are in the reciprocal axes of the conventional cell.", "The remaining notes are on the crystal's structure and ground state.", "The gap in r²SCAN is typically 20 to 30% too narrow, by our tests."], "caution": "The crystal's structure or ground state is in some doubt; see the notes after the results.", "structure": {"cell": {"a": 5.603, "b": 6.391, "c": 9.037, "beta": 122.03}, "sites": [["Sr", "4e", 0.2863, 0.0878, 0.7458], ["Os", "2a", 0, 0, 0], ["O", "4e", 0.1047, 0.0484, 0.2268], ["O", "4e", 0.1938, 0.7485, 0.0656], ["O", "4e", 0.3212, 0.1398, 0.0419]], "relaxed_in": "r²SCAN", "starting_structure": "a calculated one from the Alexandria database"}, "values": {"r²SCAN_gap_without_the_coupling_eV": 1.49, "r²SCAN_gap_with_the_coupling_eV": 1.41, "valence_top_at": "near k = (0, 0.33, 0)", "conduction_bottom_at": "Γ", "valence_spin_splitting_meV": 0, "valence_spin_splitting_coefficient_α_eV_Å": 0, "conduction_spin_splitting_meV": 0, "conduction_spin_splitting_coefficient_α_eV_Å": 0}, "ground_state": {"method": "r²SCAN", "program": "dft", "energy_above_hull_meV_per_atom": 15, "magnetic_order": "none"}, "notes_on_the_results": {"notes": ["Without the coupling, neither edge is a threefold level that lies clear of the other bands, so no split-off energy is given.", "The remaining notes are on the crystal's structure and ground state.", "The crystal lies 15 meV per atom above another structure of this formula, one built by analogy with a form of SrCaOsO₆, in space group P-3."]}, "run_times": {"this_property": ["r²SCAN+SOC single point with band energies (18 atoms, 36 k-points, with a search for the band edges over many further k-points): 24 s on 16 vCPUs (Intel Xeon)."]}}